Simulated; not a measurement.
{"formula": "Hf3CoRh2", "space_group": "P4/mmm", "property": "magnetic moments under pressure", "method": {"name": "r²SCAN, from cells of slightly less and more volume with the shape and atoms relaxed, at 0 K", "program": "dft", "known_error": "In our tests of r²SCAN on three strongly magnetic metals, the net moment's fall with pressure was within 12% of the measured one in two of them, but three times too small in YFe₂, and in 29 crystals whose d ln m/d ln V was 1 or more, another meta-GGA found no magnetic order in half, and typically differed by a factor of two in the rest."}, "notes": ["The values leave out spin–orbit coupling.", "The remaining notes are on the crystal's structure and ground state.", "r²SCAN puts the magnetic metals Cr, Fe and Co too low in energy beside many of their compounds, so one that has been made can seem unstable, most of all where that element is among its competing phases.", "r²SCAN can give a metal moments that are too large, or that the real one lacks, and can choose the wrong order."], "structure": {"cell": {"a": 3.24, "c": 9.619}, "sites": [["Hf", "1a", 0, 0, 0], ["Hf", "2g", 0, 0, 0.3383], ["Co", "1d", 0.5, 0.5, 0.5], ["Rh", "2h", 0.5, 0.5, 0.1659]], "relaxed_in": "r²SCAN", "starting_structure": "a calculated one from the Alexandria database"}, "values": {"log_moment_slope_with_log_volume": 1.13, "hydrostatic_bulk_modulus_GPa": 176}, "ground_state": {"method": "r²SCAN", "program": "dft", "energy_above_hull_meV_per_atom": 36, "magnetic_order": "antiferromagnetic"}, "notes_on_the_results": {"notes": ["With 2% less and more volume (steps of 0.02 in ln V), and the shape and atoms relaxed, in the same magnetic order, the pressure changes by +3.67 and −3.38 GPa, which is a bulk modulus of 176 GPa. Each 1% of volume changes a by 0.34% and c by 0.32%.", "The integral of the spin density's size, which is 0.36 μB per atom, changes by −2.28% when squeezed and by +2.25% when stretched, so d ln m/d ln V is 1.13."]}, "run_times": {"this_property": ["r²SCAN relaxation in a fixed cell, 5 runs (12 atoms, 484 k-points, spin-polarised): from 39 s (2 steps) to 76 s (3 steps) on 16 vCPUs, summing to 4.4 min."]}}